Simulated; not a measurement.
{"formula": "Fe3Al2Ge3", "space_group": "P-1", "property": "Bader charges", "method": {"name": "r²SCAN, with Bader's analysis of the density", "program": "our DFT code", "known_error": "In our tests on over 100 crystals, our DFT code's and VASP's mean charges of an element differed by 0.01 e in the median, and by about 0.3 e at most, in perchlorates, where our DFT code's match a calculation with all the electrons."}, "notes": ["Sites are numbered by element in the order of the structure's list, and are given only where an element's atoms differ by 0.05 e or more.", "A Bader charge is not an oxidation state: in a salt it's usually smaller, and in an alloy it also counts how the atoms share the space.", "Our own script averages the atoms' charges, and gives any maximum of the density on a bond between two like atoms of a non-metal or metalloid to those atoms.", "Electrons between the atoms, as in an electride, count as an atom's unless the density has a maximum there.", "The remaining notes are on the crystal's structure and ground state.", "r²SCAN puts the magnetic metals Cr, Fe and Co too low in energy beside many of their compounds, so one that has been made can seem unstable, most of all where that element is among its competing phases.", "r²SCAN can give a metal moments that are too large, or that the real one lacks, and can choose the wrong order."], "caution": "The crystal's structure or ground state is in some doubt; see the notes after the results.", "structure": {"cell": {"a": 4.775, "b": 6.446, "c": 7.726, "alpha": 101.56, "beta": 106.86, "gamma": 100.73}, "sites": [["Fe", "2i", 0.0368, 0.2989, 0.415], ["Fe", "2i", 0.1335, 0.3215, 0.0524], ["Fe", "2i", 0.3586, 0.0198, 0.2275], ["Al", "2i", 0.0533, 0.6412, 0.2671], ["Al", "2i", 0.4084, 0.6708, 0.0491], ["Ge", "2i", 0.1821, 0.9779, 0.8848], ["Ge", "2i", 0.2745, 0.0406, 0.529], ["Ge", "2i", 0.4574, 0.5891, 0.6586]], "relaxed_in": "r²SCAN", "starting_structure": "a guess, made by putting other elements into another crystal's structure, and relaxing or resizing it with learned potentials"}, "values": {"mean_charges_e": {"Fe": -0.79, "Al": 1.67, "Ge": -0.32}, "charges_of_unlike_sites_e": {"Fe1": -0.22, "Fe2": -1.74, "Fe3": -0.41, "Al1": 1.51, "Al2": 1.83, "Ge1": -0.43, "Ge2": -0.2, "Ge3": -0.32}, "mean_basin_volumes_Å3": {"Fe": 14.8, "Al": 7.6, "Ge": 16.1}}, "ground_state": {"method": "r²SCAN", "program": "our DFT code", "energy_above_hull_meV_per_atom": 111, "magnetic_order": "antiferromagnetic"}, "notes_on_the_results": {"notes": ["The remaining notes are on the crystal's structure and ground state.", "Against the structure on which the magnetic orders were first compared, the lowest one's relaxation strains the crystal by up to 1.4% and shifts atoms by up to 0.04 Å."]}, "run_times": {"this_property": ["Our DFT code, r²SCAN single point with Bader charges (32 atoms, 252 k-points, spin-polarised): 5.3 min on 16 vCPUs (AMD EPYC)."]}}